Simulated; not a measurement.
{"formula": "SrScZn2Ga2", "space_group": "P-3m1", "property": "optical response and colour of a metal", "method": {"name": "r²SCAN", "program": "dft", "known_error": "In our tests on 21 metals, its reflectance near 633 nm missed the measured one by 4 percentage points in the median, but by 19 to 28 in copper, TiN and AuAl₂, and in an earlier test by 38 in VN."}, "notes": ["The spectrum is that of independent particles, without local fields or spin–orbit coupling. The free electrons' damping isn't calculated, but taken as 0.1 eV. The transitions between bands are smeared by 0.1 eV, and their lifetimes, which would smooth peaks and dips, are left out.", "A reflectance is a flat surface's at normal incidence, and the colour is that of its mirror reflection in daylight. They and ε are means over polarisations. The film is free-standing and has that mean ε, and the sunlight is AM1.5G. The sphere is far smaller than the wavelength, and a value for a range is a mean over photon energy.", "The lowest plasmon is taken as the first energy at which ε₁ rises through zero with an ε₂ under 2, or under 5 if that zero is sharp. The strongest peak of energy loss can lie far higher. Over 8 eV ε₁ often grazes zero, so the plasmon can be many eV wide, and another zero could have counted. Its energy hasn't been tested against measurement."], "values": {"unscreened_plasma_energy_of_free_electrons_eV": 3.88, "least_unscreened_plasma_energy_over_polarisations_eV": 3.14, "polarisation_of_plasmon_and_onset": "across c", "lowest_plasmon_eV": 12.74, "interband_onset_eV": null, "reflectance_percent": {"450 nm": 50, "550 nm": 50, "633 nm": 57, "650 nm": 57}, "permittivity_at_633_nm": {"ε1": -0.91, "ε2": 23}, "interband_ε2": {"0.5 eV": 22, "0.75 eV": 12, "1 eV": 14, "1.25 eV": 16, "1.5 eV": 20, "2 eV": 22, "3 eV": 13, "5 eV": 6.4}, "plasmonic_quality_−ε1/ε2_at_633_nm": 0.04, "colour_CIELAB": {"L*": 77, "a*": 4, "b*": 2, "C*": 4}, "sunlight_absorbed_by_an_opaque_piece_percent": 48, "daylight_through_a_10_nm_film_percent": 25, "width_of_hyperbolic_range_eV": 0.0, "absorption_of_a_small_sphere_in_water_um2_per_um3": {"400 to 700 nm": 16, "700 to 1350 nm": 5.2}, "mean_interband_ε2_from_800_to_2500_nm": 16}, "structure": {"cell": {"a": 4.367, "c": 7.582}, "sites": [["Sr", "1a", 0, 0, 0], ["Sc", "1b", 0, 0, 0.5], ["Zn", "2d", "1/3", "2/3", 0.3131], ["Ga", "2d", "1/3", "2/3", 0.6973]], "relaxed_in": "r²SCAN", "starting_structure": "a calculated one from the Alexandria database"}, "ground_state": {"method": "r²SCAN", "program": "dft", "energy_above_hull_meV_per_atom": 0, "magnetic_order": "none"}, "notes_on_the_results": {"notes": ["The free electrons' plasma energy is 3.88 eV (4.2 across c and 3.1 along c). The plasmon is given for light polarised across c, where the crystal conducts best. That polarisation's ε₁ first rises through zero at 1.02 eV, but with an ε₂ of 13 that is too damped to count as a plasmon. The lowest zero that is sharp, or has little loss, is the plasmon at 12.74 eV.", "Up to 8 eV, the mean ε₂ of the transitions between bands has a local peak of 27 at 1.8 eV. For light polarised across c, the ε₂ of the transitions between bands is already over 1 at 0.3 eV, the lowest energy that is looked at, so no onset is given. A clear window, in which it stays under 1 just above the plasmon, is looked for only where the plasmon lies under 5 eV.", "At 633 nm, by axis, ε is 0.44 + 22i across c and −3.6 + 25i along c. Depending on the polarisation, it reflects 55% across c and 60% along c, a contrast of 5 points.", "The absorption of a small sphere of it in water has no strong, clear peak between 0.5 and 5 eV, but rises to 80 μm² per μm³ by 5 eV. The sphere's plasmon needs ε₁ near −3.5 and a small ε₂.", "From 0.65 eV to 1.02 eV, ε₁ is negative for one polarisation and positive for another, and that is the widest of several such stretches. But to count as hyperbolic it has to be larger in size than ε₂ in both, and no such range is 0.05 eV wide. Within that stretch it comes nearest at 0.73 eV, where ε is −20 + 21i across c and 7.6 + 7.5i along c."]}, "run_times": {"this_property": ["r²SCAN single point with independent-particle optics (6 atoms, 576 k-points, 84 bands, k·p interpolation between the k-points): 57 s on 4 vCPUs (AMD EPYC)."]}}